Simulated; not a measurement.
{"material": "amorphous Sc₀.₈La₀.₂O₁.₀₉N₀.₂₇ on GaN", "family": "amorphous insulators on GaN and silicon carbide", "design": {"channel": "GaN", "host": "Sc", "guest": "La", "share": 0.2, "nitrogen": 0.2}, "what": "one periodic stack of amorphous Sc₀.₈La₀.₂O₁.₀₉N₀.₂₇ and GaN(0001), with two interfaces", "formula": "Ga120La9Sc37H18N134O57", "method": "Quenched from the melt with the learned potential PET-MAD, and partly relaxed in r²SCAN with the channel's inner planes held. The barriers use this stack's line-up, HSE06 edges for the channel, and dielectric-dependent PBE0 edges for the vibrating glass. The channel is two mirrored halves, whose backs are capped with hydrogen and face each other across a gap.", "check_against_measurements": {"summary": "Barriers for holes were compared with 18 photoemission values from three groups, mostly of simple oxides on GaN. A change of insulator within one group's values was 0.63 eV off, against 1.03 eV for predicting no change, but among the metal oxides alone it was hardly better than predicting no change. Barriers for electrons failed the same check (1.6 eV off, no better than no change), and oxynitrides, the interface's own dipole and the other properties are unchecked.", "properties": {"barrier for holes": {"bar": "missed, with an error in a change of 0.63 eV, where 0.5 was allowed and predicting no change gives 1.03", "least_change_taken_as_resolved": "0.65 eV"}}, "failed": {"barrier for electrons": "an error in a change of 1.63 eV, against a bar of 0.50 and 1.60 for predicting no change"}}, "known_limit": "Against 12 measured cases on GaN and SiC, ten of this method's conduction edges were within about 0.8 eV, as often high as low. MgO's was about 3 eV too low, and that of an oxide of Al and Ti 1.5 eV too high. So a change in the barrier for electrons between insulators was no better than predicting none.", "caveats": ["By our own rule, a cell is partly crystallised if its cations' strongest Bragg peak is over half a perfect crystal's. Glassy ones have 0.15 to 0.4 of it, and some lie between.", "The hybrid's gaps of these glasses can miss those of real films by about 2 eV either way. Silica's is 9.9 eV against a measured 8.9 (Afanas'ev and Stesmans, 2000), and MgO's barriers on GaN are 2.3 eV for holes and 0.1 for electrons, against a measured 1.2 and 2.8 (Supardan and colleagues, 2019)."], "quench_ps": 13.8, "partly_crystallised": false, "strongest_bragg_peak_of_the_cations": 0.254, "barriers_ev": {"electrons": 1.432, "holes": -0.4}, "r2scan_gap_at_one_k_point_ev": 1.367, "largest_force_left_ev_angstrom": 0.371, "structure_from_learned_potential": {"lattice_angstrom": [[9.567, 5.524, 0.0], [-9.567, 5.524, 0.0], [0.0, 0.0, 47.312]], "sites_fractional": [["Ga", 0.9989, 0.4972, 0.5943], ["Ga", 0.1692, 0.8309, 0.593], ["Ga", 0.0006, 0.9947, 0.5931], ["Ga", 0.1644, 0.3279, 0.5917], ["Ga", 0.3362, 0.6665, 0.5943], ["Ga", 0.335, 0.1638, 0.593], ["Ga", 0.4982, 0.5017, 0.5927], ["Ga", 0.6678, 0.8322, 0.5925], ["Ga", 0.4998, 0.9964, 0.5921], ["Ga", 0.6703, 0.3317, 0.5843], ["Ga", 0.8184, 0.6508, 0.5929], ["Ga", 0.8373, 0.1621, 0.594], ["N", 0.1674, 0.6629, 0.5805], ["N", 0.3344, 0.9991, 0.579], ["N", 0.1681, 0.1622, 0.5794], ["N", 0.3299, 0.4973, 0.5793], ["N", 0.5004, 0.8313, 0.579], ["N", 0.5016, 0.3328, 0.5799], ["N", 0.6626, 0.6646, 0.5786], ["N", 0.836, 0.9975, 0.579], ["N", 0.6695, 0.1629, 0.5798], ["N", 0.8361, 0.4975, 0.5776], ["N", 0.9942, 0.8226, 0.5811], ["N", 0.9991, 0.3309, 0.5796], ["Ga", 0.1671, 0.666, 0.5387], ["Ga", 0.333, 0.9996, 0.5379], ["Ga", 0.1663, 0.1658, 0.538], ["Ga", 0.3326, 0.5003, 0.5382], ["Ga", 0.4997, 0.8322, 0.538], ["Ga", 0.4981, 0.3334, 0.5373], ["Ga", 0.6664, 0.6669, 0.5378], ["Ga", 0.8339, 0.9997, 0.5381], ["Ga", 0.6674, 0.1639, 0.5372], ["Ga", 0.8362, 0.5021, 0.5366], ["Ga", 0.9994, 0.832, 0.5388], ["Ga", 0.9997, 0.3333, 0.5383], ["N", 0.0, 0.5, 0.5246], ["N", 0.1667, 0.8333, 0.5246], ["N", 0.0, 0.0, 0.5246], ["N", 0.1667, 0.3333, 0.5246], ["N", 0.3333, 0.6667, 0.5246], ["N", 0.3333, 0.1667, 0.5246], ["N", 0.5, 0.5, 0.5246], ["N", 0.6667, 0.8333, 0.5246], ["N", 0.5, 0.0, 0.5246], ["N", 0.6667, 0.3333, 0.5246], ["N", 0.8333, 0.6667, 0.5246], ["N", 0.8333, 0.1667, 0.5246], ["Ga", 0.0, 0.5, 0.4832], ["Ga", 0.1667, 0.8333, 0.4832], ["Ga", 0.0, 0.0, 0.4832], ["Ga", 0.1667, 0.3333, 0.4832], ["Ga", 0.3333, 0.6667, 0.4832], ["Ga", 0.3333, 0.1667, 0.4832], ["Ga", 0.5, 0.5, 0.4832], ["Ga", 0.6667, 0.8333, 0.4832], ["Ga", 0.5, 0.0, 0.4832], ["Ga", 0.6667, 0.3333, 0.4832], ["Ga", 0.8333, 0.6667, 0.4832], ["Ga", 0.8333, 0.1667, 0.4832], ["N", 0.1667, 0.6667, 0.4697], ["N", 0.3333, 1.0, 0.4697], ["N", 0.1667, 0.1667, 0.4697], ["N", 0.3333, 0.5, 0.4697], ["N", 0.5, 0.8333, 0.4697], ["N", 0.5, 0.3333, 0.4697], ["N", 0.6667, 0.6667, 0.4697], ["N", 0.8333, 1.0, 0.4697], ["N", 0.6667, 0.1667, 0.4697], ["N", 0.8333, 0.5, 0.4697], ["N", 0.0, 0.8333, 0.4697], ["N", 1.0, 0.3333, 0.4697], ["Ga", 0.1667, 0.6667, 0.4283], ["Ga", 0.3333, 1.0, 0.4283], ["Ga", 0.1667, 0.1667, 0.4283], ["Ga", 0.3333, 0.5, 0.4283], ["Ga", 0.5, 0.8333, 0.4283], ["Ga", 0.5, 0.3333, 0.4283], ["Ga", 0.6667, 0.6667, 0.4283], ["Ga", 0.8333, 1.0, 0.4283], ["Ga", 0.6667, 0.1667, 0.4283], ["Ga", 0.8333, 0.5, 0.4283], ["Ga", 0.0, 0.8333, 0.4283], ["Ga", 1.0, 0.3333, 0.4283], ["N", 0.0, 0.5, 0.4148], ["N", 0.1667, 0.8333, 0.4148], ["N", 0.0, 0.0, 0.4148], ["N", 0.1667, 0.3333, 0.4148], ["N", 0.3333, 0.6667, 0.4148], ["N", 0.3333, 0.1667, 0.4148], ["N", 0.5, 0.5, 0.4148], ["N", 0.6667, 0.8333, 0.4148], ["N", 0.5, 0.0, 0.4148], ["N", 0.6667, 0.3333, 0.4148], ["N", 0.8333, 0.6667, 0.4148], ["N", 0.8333, 0.1667, 0.4148], ["Ga", 0.0, 0.5, 0.3735], ["Ga", 0.1667, 0.8333, 0.3735], ["Ga", 0.0, 0.0, 0.3735], ["Ga", 0.1667, 0.3333, 0.3735], ["Ga", 0.3333, 0.6667, 0.3735], ["Ga", 0.3333, 0.1667, 0.3735], ["Ga", 0.5, 0.5, 0.3735], ["Ga", 0.6667, 0.8333, 0.3735], ["Ga", 0.5, 0.0, 0.3735], ["Ga", 0.6667, 0.3333, 0.3735], ["Ga", 0.8333, 0.6667, 0.3735], ["Ga", 0.8333, 0.1667, 0.3735], ["N", 0.1667, 0.6667, 0.3599], ["N", 0.3333, 1.0, 0.3599], ["N", 0.1667, 0.1667, 0.3599], ["N", 0.3333, 0.5, 0.3599], ["N", 0.5, 0.8333, 0.3599], ["N", 0.5, 0.3333, 0.3599], ["N", 0.6667, 0.6667, 0.3599], ["N", 0.8333, 1.0, 0.3599], ["N", 0.6667, 0.1667, 0.3599], ["N", 0.8333, 0.5, 0.3599], ["N", 0.0, 0.8333, 0.3599], ["N", 1.0, 0.3333, 0.3599], ["H", 0.3333, 1.0, 0.3384], ["H", 0.1667, 0.1667, 0.3384], ["H", 0.3333, 0.5, 0.3384], ["H", 0.5, 0.8333, 0.3384], ["H", 0.6667, 0.6667, 0.3384], ["H", 0.6667, 0.1667, 0.3384], ["H", 0.8333, 0.5, 0.3384], ["H", 0.0, 0.8333, 0.3384], ["H", 1.0, 0.3333, 0.3384], ["Ga", 0.9849, 0.5179, 0.9965], ["Ga", 0.1666, 0.853, 0.0001], ["Ga", 0.0153, 0.9982, 0.0003], ["Ga", 0.169, 0.3311, 0.996], ["Ga", 0.3282, 0.6635, 0.9996], ["Ga", 0.3153, 0.1544, 0.9996], ["Ga", 0.5108, 0.5065, 0.9958], ["Ga", 0.6681, 0.8346, 0.0009], ["Ga", 0.5017, 0.9987, 0.0015], ["Ga", 0.6581, 0.3248, 0.0004], ["Ga", 0.8402, 0.658, 0.9999], ["Ga", 0.8396, 0.1716, 0.0063], ["N", 0.1639, 0.6752, 0.0107], ["N", 0.339, 0.0036, 0.0149], ["N", 0.163, 0.1697, 0.0153], ["N", 0.3363, 0.5002, 0.0115], ["N", 0.4973, 0.8294, 0.0139], ["N", 0.4893, 0.3274, 0.0112], ["N", 0.6749, 0.6696, 0.0128], ["N", 0.8429, 0.0032, 0.0121], ["N", 0.6686, 0.164, 0.0143], ["N", 0.8188, 0.4869, 0.0164], ["N", 0.9944, 0.8284, 0.0155], ["N", 0.0039, 0.3474, 0.0094], ["Ga", 0.1662, 0.6681, 0.0538], ["Ga", 0.3337, 0.0007, 0.0556], ["Ga", 0.1667, 0.1677, 0.0555], ["Ga", 0.3346, 0.4996, 0.0534], ["Ga", 0.499, 0.8321, 0.055], ["Ga", 0.4979, 0.3331, 0.0537], ["Ga", 0.6677, 0.6657, 0.0543], ["Ga", 0.835, 0.9988, 0.0552], ["Ga", 0.6658, 0.1671, 0.0559], ["Ga", 0.832, 0.4985, 0.056], ["Ga", 0.9988, 0.8321, 0.0559], ["Ga", 0.0038, 0.3382, 0.054], ["N", 0.0, 0.5, 0.0684], ["N", 0.1667, 0.8333, 0.0684], ["N", 0.0, 0.0, 0.0684], ["N", 0.1667, 0.3333, 0.0684], ["N", 0.3333, 0.6667, 0.0684], ["N", 0.3333, 0.1667, 0.0684], ["N", 0.5, 0.5, 0.0684], ["N", 0.6667, 0.8333, 0.0684], ["N", 0.5, 0.0, 0.0684], ["N", 0.6667, 0.3333, 0.0684], ["N", 0.8333, 0.6667, 0.0684], ["N", 0.8333, 0.1667, 0.0684], ["Ga", 0.0, 0.5, 0.1098], ["Ga", 0.1667, 0.8333, 0.1098], ["Ga", 0.0, 0.0, 0.1098], ["Ga", 0.1667, 0.3333, 0.1098], ["Ga", 0.3333, 0.6667, 0.1098], ["Ga", 0.3333, 0.1667, 0.1098], ["Ga", 0.5, 0.5, 0.1098], ["Ga", 0.6667, 0.8333, 0.1098], ["Ga", 0.5, 0.0, 0.1098], ["Ga", 0.6667, 0.3333, 0.1098], ["Ga", 0.8333, 0.6667, 0.1098], ["Ga", 0.8333, 0.1667, 0.1098], ["N", 0.1667, 0.6667, 0.1233], ["N", 0.3333, 1.0, 0.1233], ["N", 0.1667, 0.1667, 0.1233], ["N", 0.3333, 0.5, 0.1233], ["N", 0.5, 0.8333, 0.1233], ["N", 0.5, 0.3333, 0.1233], ["N", 0.6667, 0.6667, 0.1233], ["N", 0.8333, 1.0, 0.1233], ["N", 0.6667, 0.1667, 0.1233], ["N", 0.8333, 0.5, 0.1233], ["N", 0.0, 0.8333, 0.1233], ["N", 1.0, 0.3333, 0.1233], ["Ga", 0.1667, 0.6667, 0.1647], ["Ga", 0.3333, 1.0, 0.1647], ["Ga", 0.1667, 0.1667, 0.1647], ["Ga", 0.3333, 0.5, 0.1647], ["Ga", 0.5, 0.8333, 0.1647], ["Ga", 0.5, 0.3333, 0.1647], ["Ga", 0.6667, 0.6667, 0.1647], ["Ga", 0.8333, 1.0, 0.1647], ["Ga", 0.6667, 0.1667, 0.1647], ["Ga", 0.8333, 0.5, 0.1647], ["Ga", 0.0, 0.8333, 0.1647], ["Ga", 1.0, 0.3333, 0.1647], ["N", 0.0, 0.5, 0.1782], ["N", 0.1667, 0.8333, 0.1782], ["N", 0.0, 0.0, 0.1782], ["N", 0.1667, 0.3333, 0.1782], ["N", 0.3333, 0.6667, 0.1782], ["N", 0.3333, 0.1667, 0.1782], ["N", 0.5, 0.5, 0.1782], ["N", 0.6667, 0.8333, 0.1782], ["N", 0.5, 0.0, 0.1782], ["N", 0.6667, 0.3333, 0.1782], ["N", 0.8333, 0.6667, 0.1782], ["N", 0.8333, 0.1667, 0.1782], ["Ga", 0.0, 0.5, 0.2196], ["Ga", 0.1667, 0.8333, 0.2196], ["Ga", 0.0, 0.0, 0.2196], ["Ga", 0.1667, 0.3333, 0.2196], ["Ga", 0.3333, 0.6667, 0.2196], ["Ga", 0.3333, 0.1667, 0.2196], ["Ga", 0.5, 0.5, 0.2196], ["Ga", 0.6667, 0.8333, 0.2196], ["Ga", 0.5, 0.0, 0.2196], ["Ga", 0.6667, 0.3333, 0.2196], ["Ga", 0.8333, 0.6667, 0.2196], ["Ga", 0.8333, 0.1667, 0.2196], ["N", 0.1667, 0.6667, 0.2331], ["N", 0.3333, 1.0, 0.2331], ["N", 0.1667, 0.1667, 0.2331], ["N", 0.3333, 0.5, 0.2331], ["N", 0.5, 0.8333, 0.2331], ["N", 0.5, 0.3333, 0.2331], ["N", 0.6667, 0.6667, 0.2331], ["N", 0.8333, 1.0, 0.2331], ["N", 0.6667, 0.1667, 0.2331], ["N", 0.8333, 0.5, 0.2331], ["N", 0.0, 0.8333, 0.2331], ["N", 1.0, 0.3333, 0.2331], ["H", 0.3333, 1.0, 0.2547], ["H", 0.1667, 0.1667, 0.2547], ["H", 0.3333, 0.5, 0.2547], ["H", 0.5, 0.8333, 0.2547], ["H", 0.6667, 0.6667, 0.2547], ["H", 0.6667, 0.1667, 0.2547], ["H", 0.8333, 0.5, 0.2547], ["H", 0.0, 0.8333, 0.2547], ["H", 1.0, 0.3333, 0.2547], ["O", 0.7248, 0.4531, 0.6961], ["O", 0.9914, 0.9939, 0.8477], ["Sc", 0.3536, 0.0788, 0.7164], ["O", 0.5038, 0.006, 0.9628], ["Sc", 0.708, 0.4965, 0.9428], ["O", 0.7453, 0.1708, 0.7434], ["O", 0.3192, 0.0039, 0.8378], ["La", 0.7394, 0.3646, 0.7875], ["O", 0.7687, 0.5879, 0.6298], ["O", 0.7943, 0.7128, 0.7367], ["Sc", 0.7448, 0.5388, 0.8787], ["N", 0.2174, 0.1426, 0.7334], ["O", 0.2858, 0.7365, 0.8563], ["O", 0.8987, 0.9983, 0.7355], ["Sc", 0.7904, 0.3106, 0.8581], ["O", 0.5031, 0.1594, 0.6828], ["O", 0.4185, 0.5402, 0.8199], ["Sc", 0.7192, 0.8272, 0.7129], ["N", 0.1895, 0.3006, 0.9576], ["La", 0.1347, 0.4977, 0.7674], ["Sc", 0.868, 0.5908, 0.7232], ["O", 0.1234, 0.7933, 0.8081], ["O", 0.897, 0.4821, 0.8806], ["Sc", 0.9538, 0.8642, 0.8821], ["Sc", 0.4028, 0.8028, 0.7401], ["O", 0.0298, 0.686, 0.6973], ["Sc", 0.8082, 0.8567, 0.8281], ["O", 0.5131, 0.3607, 0.7935], ["O", 0.4987, 0.993, 0.6311], ["Sc", 0.6724, 0.2575, 0.7097], ["O", 0.3434, 0.4789, 0.9005], ["O", 0.6458, 0.3108, 0.9613], ["O", 0.8924, 0.2007, 0.8615], ["N", 0.6074, 0.8242, 0.7501], ["Sc", 0.4782, 0.6413, 0.7809], ["O", 0.5818, 0.8024, 0.9107], ["O", 0.3269, 0.6548, 0.9592], ["Sc", 0.9747, 0.3373, 0.6551], ["O", 0.6004, 0.3833, 0.9066], ["N", 0.5593, 0.5469, 0.956], ["Sc", 0.8398, 0.9869, 0.655], ["O", 0.3426, 0.3567, 0.6809], ["O", 0.2445, 0.1262, 0.7936], ["N", 0.6897, 0.3999, 0.8382], ["Sc", 0.3494, 0.4875, 0.9425], ["O", 0.3633, 0.848, 0.6817], ["La", 0.7635, 0.0274, 0.8902], ["O", 0.0105, 0.9958, 0.6326], ["O", 0.1546, 0.4765, 0.674], ["Sc", 0.0819, 0.1235, 0.7683], ["O", 0.9688, 0.4831, 0.6323], ["Sc", 0.6458, 0.0215, 0.7734], ["Sc", 0.1276, 0.9709, 0.8209], ["Sc", 0.3294, 0.8866, 0.7966], ["O", 0.6824, 0.6955, 0.7998], ["O", 0.6806, 0.8654, 0.8556], ["O", 0.1594, 0.3159, 0.6315], ["Sc", 0.4211, 0.1681, 0.7717], ["O", 0.3023, 0.1771, 0.911], ["O", 0.6611, 0.8626, 0.9629], ["La", 0.0476, 0.6387, 0.8457], ["O", 0.5728, 0.549, 0.8675], ["N", 0.552, 0.1168, 0.798], ["O", 0.3461, 0.1671, 0.6327], ["Sc", 0.5905, 0.5084, 0.8262], ["N", 0.3536, 0.7279, 0.7833], ["O", 0.6766, 0.8488, 0.6311], ["N", 0.2588, 0.6101, 0.7271], ["O", 0.078, 0.2951, 0.7377], ["Sc", 0.1306, 0.1175, 0.9363], ["O", 0.9087, 0.4957, 0.7536], ["Sc", 0.1791, 0.1622, 0.6543], ["Sc", 0.9373, 0.1961, 0.8204], ["Sc", 0.4758, 0.8356, 0.9428], ["O", 0.5862, 0.1372, 0.873], ["O", 0.7893, 0.0157, 0.799], ["O", 0.3506, 0.4513, 0.7625], ["Sc", 0.4173, 0.3585, 0.8863], ["O", 0.8534, 0.1553, 0.6326], ["La", 0.9658, 0.7385, 0.6541], ["O", 0.1992, 0.0133, 0.6807], ["La", 0.5653, 0.3849, 0.6583], ["O", 0.8731, 0.8499, 0.6835], ["La", 0.452, 0.6709, 0.8665], ["N", 0.1606, 0.9913, 0.9691], ["O", 0.1831, 0.8437, 0.6318], ["Sc", 0.5158, 0.8514, 0.6538], ["N", 0.108, 0.2757, 0.7971], ["Sc", 0.9014, 0.1802, 0.7182], ["O", 0.3668, 0.6728, 0.6336], ["O", 0.8496, 0.7119, 0.8508], ["La", 0.4871, 0.1514, 0.9279], ["Sc", 0.4992, 0.1902, 0.837], ["O", 0.3601, 0.8911, 0.916], ["O", 0.6742, 0.9289, 0.6841], ["Sc", 0.3097, 0.3361, 0.8063], ["Sc", 0.3454, 0.9939, 0.6549], ["O", 0.8464, 0.2733, 0.6893], ["Sc", 0.7271, 0.7824, 0.9335], ["N", 0.9186, 0.9664, 0.917], ["N", 0.3635, 0.9641, 0.752], ["Sc", 0.7962, 0.8332, 0.7682], ["O", 0.9719, 0.9307, 0.7908], ["N", 0.1081, 0.8197, 0.8842], ["O", 0.9064, 0.3627, 0.8179], ["N", 0.9201, 0.6081, 0.966], ["Sc", 0.0462, 0.0018, 0.7072], ["Sc", 0.3115, 0.483, 0.652], ["Sc", 0.2731, 0.354, 0.7243], ["O", 0.4739, 0.4863, 0.6309], ["O", 0.3864, 0.2948, 0.8456], ["O", 0.016, 0.1366, 0.6828], ["Sc", 0.194, 0.6539, 0.692], ["La", 0.0895, 0.7638, 0.9322], ["O", 0.8194, 0.6731, 0.9138], ["Sc", 0.3144, 0.9072, 0.8748], ["O", 0.5268, 0.2505, 0.7362]]}, "structure_after_r2scan": {"lattice_angstrom": [[9.567, 5.524, 0.0], [-9.567, 5.524, 0.0], [0.0, 0.0, 47.312]], "sites_fractional": [["Ga", 0.0007, 0.5003, 0.5945], ["Ga", 0.1717, 0.8351, 0.5939], ["Ga", 0.0026, 0.9987, 0.5938], ["Ga", 0.1665, 0.3322, 0.5923], ["Ga", 0.3389, 0.6707, 0.5946], ["Ga", 0.3371, 0.1675, 0.5937], ["Ga", 0.5001, 0.5048, 0.5929], ["Ga", 0.6703, 0.836, 0.5931], ["Ga", 0.5016, 0.0002, 0.5927], ["Ga", 0.672, 0.3348, 0.585], ["Ga", 0.8216, 0.6555, 0.5936], ["Ga", 0.8398, 0.1662, 0.5946], ["N", 0.1699, 0.6672, 0.5807], ["N", 0.3364, 0.0026, 0.5792], ["N", 0.1702, 0.1661, 0.5798], ["N", 0.332, 0.501, 0.5794], ["N", 0.5028, 0.8353, 0.5793], ["N", 0.5032, 0.3357, 0.5797], ["N", 0.6649, 0.668, 0.5789], ["N", 0.8384, 0.0014, 0.5793], ["N", 0.6715, 0.1663, 0.5799], ["N", 0.8374, 0.501, 0.5778], ["N", 0.9969, 0.8269, 0.5813], ["N", 0.0011, 0.3341, 0.5796], ["Ga", 0.1676, 0.6667, 0.5391], ["Ga", 0.3333, 0.0, 0.5383], ["Ga", 0.1666, 0.1663, 0.5385], ["Ga", 0.3326, 0.5007, 0.5384], ["Ga", 0.5, 0.8327, 0.5384], ["Ga", 0.4983, 0.3336, 0.5376], ["Ga", 0.6666, 0.6674, 0.5382], ["Ga", 0.8342, 0.0001, 0.5385], ["Ga", 0.6676, 0.1643, 0.5376], ["Ga", 0.8364, 0.5026, 0.537], ["Ga", 0.9995, 0.8325, 0.5392], ["Ga", 1.0, 0.3336, 0.5386], ["N", 0.0, 0.5, 0.5246], ["N", 0.1667, 0.8333, 0.5246], ["N", 0.0, 0.0, 0.5246], ["N", 0.1667, 0.3333, 0.5246], ["N", 0.3333, 0.6667, 0.5246], ["N", 0.3333, 0.1667, 0.5246], ["N", 0.5, 0.5, 0.5246], ["N", 0.6667, 0.8333, 0.5246], ["N", 0.5, 0.0, 0.5246], ["N", 0.6667, 0.3333, 0.5246], ["N", 0.8333, 0.6667, 0.5246], ["N", 0.8333, 0.1667, 0.5246], ["Ga", 0.0, 0.5, 0.4832], ["Ga", 0.1667, 0.8333, 0.4832], ["Ga", 0.0, 0.0, 0.4832], ["Ga", 0.1667, 0.3333, 0.4832], ["Ga", 0.3333, 0.6667, 0.4832], ["Ga", 0.3333, 0.1667, 0.4832], ["Ga", 0.5, 0.5, 0.4832], ["Ga", 0.6667, 0.8333, 0.4832], ["Ga", 0.5, 0.0, 0.4832], ["Ga", 0.6667, 0.3333, 0.4832], ["Ga", 0.8333, 0.6667, 0.4832], ["Ga", 0.8333, 0.1667, 0.4832], ["N", 0.1667, 0.6667, 0.4697], ["N", 0.3333, 1.0, 0.4697], ["N", 0.1667, 0.1667, 0.4697], ["N", 0.3333, 0.5, 0.4697], ["N", 0.5, 0.8333, 0.4697], ["N", 0.5, 0.3333, 0.4697], ["N", 0.6667, 0.6667, 0.4697], ["N", 0.8333, 1.0, 0.4697], ["N", 0.6667, 0.1667, 0.4697], ["N", 0.8333, 0.5, 0.4697], ["N", 0.0, 0.8333, 0.4697], ["N", 1.0, 0.3333, 0.4697], ["Ga", 0.1667, 0.6667, 0.4283], ["Ga", 0.3333, 1.0, 0.4283], ["Ga", 0.1667, 0.1667, 0.4283], ["Ga", 0.3333, 0.5, 0.4283], ["Ga", 0.5, 0.8333, 0.4283], ["Ga", 0.5, 0.3333, 0.4283], ["Ga", 0.6667, 0.6667, 0.4283], ["Ga", 0.8333, 1.0, 0.4283], ["Ga", 0.6667, 0.1667, 0.4283], ["Ga", 0.8333, 0.5, 0.4283], ["Ga", 0.0, 0.8333, 0.4283], ["Ga", 1.0, 0.3333, 0.4283], ["N", 0.0, 0.5, 0.4148], ["N", 0.1667, 0.8333, 0.4148], ["N", 0.0, 0.0, 0.4148], ["N", 0.1667, 0.3333, 0.4148], ["N", 0.3333, 0.6667, 0.4148], ["N", 0.3333, 0.1667, 0.4148], ["N", 0.5, 0.5, 0.4148], ["N", 0.6667, 0.8333, 0.4148], ["N", 0.5, 0.0, 0.4148], ["N", 0.6667, 0.3333, 0.4148], ["N", 0.8333, 0.6667, 0.4148], ["N", 0.8333, 0.1667, 0.4148], ["Ga", 0.0, 0.5, 0.3735], ["Ga", 0.1667, 0.8333, 0.3735], ["Ga", 0.0, 0.0, 0.3735], ["Ga", 0.1667, 0.3333, 0.3735], ["Ga", 0.3333, 0.6667, 0.3735], ["Ga", 0.3333, 0.1667, 0.3735], ["Ga", 0.5, 0.5, 0.3735], ["Ga", 0.6667, 0.8333, 0.3735], ["Ga", 0.5, 0.0, 0.3735], ["Ga", 0.6667, 0.3333, 0.3735], ["Ga", 0.8333, 0.6667, 0.3735], ["Ga", 0.8333, 0.1667, 0.3735], ["N", 0.1667, 0.6667, 0.3599], ["N", 0.3333, 1.0, 0.3599], ["N", 0.1667, 0.1667, 0.3599], ["N", 0.3333, 0.5, 0.3599], ["N", 0.5, 0.8333, 0.3599], ["N", 0.5, 0.3333, 0.3599], ["N", 0.6667, 0.6667, 0.3599], ["N", 0.8333, 1.0, 0.3599], ["N", 0.6667, 0.1667, 0.3599], ["N", 0.8333, 0.5, 0.3599], ["N", 0.0, 0.8333, 0.3599], ["N", 1.0, 0.3333, 0.3599], ["H", 0.3333, 1.0, 0.3384], ["H", 0.1667, 0.1667, 0.3384], ["H", 0.3333, 0.5, 0.3384], ["H", 0.5, 0.8333, 0.3384], ["H", 0.6667, 0.6667, 0.3384], ["H", 0.6667, 0.1667, 0.3384], ["H", 0.8333, 0.5, 0.3384], ["H", 0.0, 0.8333, 0.3384], ["H", 1.0, 0.3333, 0.3384], ["Ga", 0.9855, 0.5193, 0.9968], ["Ga", 0.1647, 0.856, 0.9979], ["Ga", 0.0175, 0.0035, 0.0003], ["Ga", 0.1675, 0.3323, 0.9965], ["Ga", 0.3277, 0.6655, 0.9993], ["Ga", 0.3127, 0.1547, 0.9994], ["Ga", 0.508, 0.5058, 0.9968], ["Ga", 0.6678, 0.8351, 0.0011], ["Ga", 0.4996, 0.9992, 0.0012], ["Ga", 0.6573, 0.3253, 0.0003], ["Ga", 0.8406, 0.66, 0.0], ["Ga", 0.8383, 0.1715, 0.006], ["N", 0.1639, 0.6775, 0.0105], ["N", 0.3373, 0.0032, 0.0147], ["N", 0.1633, 0.1741, 0.0161], ["N", 0.3349, 0.5023, 0.0118], ["N", 0.4972, 0.8306, 0.0138], ["N", 0.4889, 0.3274, 0.0117], ["N", 0.6744, 0.6703, 0.013], ["N", 0.8425, 0.0043, 0.0124], ["N", 0.6675, 0.1642, 0.0141], ["N", 0.8184, 0.4881, 0.0163], ["N", 0.9945, 0.8305, 0.0152], ["N", 0.0021, 0.3476, 0.01], ["Ga", 0.1664, 0.669, 0.0533], ["Ga", 0.3333, 0.0003, 0.0551], ["Ga", 0.1669, 0.1681, 0.0558], ["Ga", 0.3342, 0.4999, 0.0534], ["Ga", 0.4987, 0.8323, 0.0548], ["Ga", 0.4974, 0.3326, 0.0536], ["Ga", 0.6679, 0.6661, 0.0542], ["Ga", 0.8353, 0.9991, 0.055], ["Ga", 0.6655, 0.167, 0.0556], ["Ga", 0.8318, 0.4986, 0.0558], ["Ga", 0.9991, 0.8324, 0.0555], ["Ga", 0.0035, 0.3383, 0.0539], ["N", 0.0, 0.5, 0.0684], ["N", 0.1667, 0.8333, 0.0684], ["N", 0.0, 0.0, 0.0684], ["N", 0.1667, 0.3333, 0.0684], ["N", 0.3333, 0.6667, 0.0684], ["N", 0.3333, 0.1667, 0.0684], ["N", 0.5, 0.5, 0.0684], ["N", 0.6667, 0.8333, 0.0684], ["N", 0.5, 0.0, 0.0684], ["N", 0.6667, 0.3333, 0.0684], ["N", 0.8333, 0.6667, 0.0684], ["N", 0.8333, 0.1667, 0.0684], ["Ga", 0.0, 0.5, 0.1098], ["Ga", 0.1667, 0.8333, 0.1098], ["Ga", 0.0, 0.0, 0.1098], ["Ga", 0.1667, 0.3333, 0.1098], ["Ga", 0.3333, 0.6667, 0.1098], ["Ga", 0.3333, 0.1667, 0.1098], ["Ga", 0.5, 0.5, 0.1098], ["Ga", 0.6667, 0.8333, 0.1098], ["Ga", 0.5, 0.0, 0.1098], ["Ga", 0.6667, 0.3333, 0.1098], ["Ga", 0.8333, 0.6667, 0.1098], ["Ga", 0.8333, 0.1667, 0.1098], ["N", 0.1667, 0.6667, 0.1233], ["N", 0.3333, 1.0, 0.1233], ["N", 0.1667, 0.1667, 0.1233], ["N", 0.3333, 0.5, 0.1233], ["N", 0.5, 0.8333, 0.1233], ["N", 0.5, 0.3333, 0.1233], ["N", 0.6667, 0.6667, 0.1233], ["N", 0.8333, 1.0, 0.1233], ["N", 0.6667, 0.1667, 0.1233], ["N", 0.8333, 0.5, 0.1233], ["N", 0.0, 0.8333, 0.1233], ["N", 1.0, 0.3333, 0.1233], ["Ga", 0.1667, 0.6667, 0.1647], ["Ga", 0.3333, 1.0, 0.1647], ["Ga", 0.1667, 0.1667, 0.1647], ["Ga", 0.3333, 0.5, 0.1647], ["Ga", 0.5, 0.8333, 0.1647], ["Ga", 0.5, 0.3333, 0.1647], ["Ga", 0.6667, 0.6667, 0.1647], ["Ga", 0.8333, 1.0, 0.1647], ["Ga", 0.6667, 0.1667, 0.1647], ["Ga", 0.8333, 0.5, 0.1647], ["Ga", 0.0, 0.8333, 0.1647], ["Ga", 1.0, 0.3333, 0.1647], ["N", 0.0, 0.5, 0.1782], ["N", 0.1667, 0.8333, 0.1782], ["N", 0.0, 0.0, 0.1782], ["N", 0.1667, 0.3333, 0.1782], ["N", 0.3333, 0.6667, 0.1782], ["N", 0.3333, 0.1667, 0.1782], ["N", 0.5, 0.5, 0.1782], ["N", 0.6667, 0.8333, 0.1782], ["N", 0.5, 0.0, 0.1782], ["N", 0.6667, 0.3333, 0.1782], ["N", 0.8333, 0.6667, 0.1782], ["N", 0.8333, 0.1667, 0.1782], ["Ga", 0.0, 0.5, 0.2196], ["Ga", 0.1667, 0.8333, 0.2196], ["Ga", 0.0, 0.0, 0.2196], ["Ga", 0.1667, 0.3333, 0.2196], ["Ga", 0.3333, 0.6667, 0.2196], ["Ga", 0.3333, 0.1667, 0.2196], ["Ga", 0.5, 0.5, 0.2196], ["Ga", 0.6667, 0.8333, 0.2196], ["Ga", 0.5, 0.0, 0.2196], ["Ga", 0.6667, 0.3333, 0.2196], ["Ga", 0.8333, 0.6667, 0.2196], ["Ga", 0.8333, 0.1667, 0.2196], ["N", 0.1667, 0.6667, 0.2331], ["N", 0.3333, 1.0, 0.2331], ["N", 0.1667, 0.1667, 0.2331], ["N", 0.3333, 0.5, 0.2331], ["N", 0.5, 0.8333, 0.2331], ["N", 0.5, 0.3333, 0.2331], ["N", 0.6667, 0.6667, 0.2331], ["N", 0.8333, 1.0, 0.2331], ["N", 0.6667, 0.1667, 0.2331], ["N", 0.8333, 0.5, 0.2331], ["N", 0.0, 0.8333, 0.2331], ["N", 1.0, 0.3333, 0.2331], ["H", 0.3333, 1.0, 0.2547], ["H", 0.1667, 0.1667, 0.2547], ["H", 0.3333, 0.5, 0.2547], ["H", 0.5, 0.8333, 0.2547], ["H", 0.6667, 0.6667, 0.2547], ["H", 0.6667, 0.1667, 0.2547], ["H", 0.8333, 0.5, 0.2547], ["H", 0.0, 0.8333, 0.2547], ["H", 1.0, 0.3333, 0.2547], ["O", 0.7352, 0.4707, 0.6973], ["O", 0.0067, 0.0082, 0.8494], ["Sc", 0.3654, 0.1004, 0.7181], ["O", 0.4988, 0.0039, 0.9625], ["Sc", 0.6981, 0.4977, 0.9436], ["O", 0.7597, 0.1944, 0.7451], ["O", 0.3381, 0.0176, 0.839], ["La", 0.7574, 0.3803, 0.7881], ["O", 0.7776, 0.6012, 0.6307], ["O", 0.809, 0.7356, 0.7376], ["Sc", 0.7471, 0.5505, 0.8805], ["N", 0.2289, 0.1646, 0.7339], ["O", 0.2719, 0.7255, 0.8564], ["O", 0.9097, 0.0204, 0.736], ["Sc", 0.8128, 0.3355, 0.8618], ["O", 0.5117, 0.1744, 0.6837], ["O", 0.4432, 0.5636, 0.8211], ["Sc", 0.7304, 0.8465, 0.7147], ["N", 0.1825, 0.3032, 0.9579], ["La", 0.1499, 0.5171, 0.7694], ["Sc", 0.8797, 0.6104, 0.7244], ["O", 0.1353, 0.819, 0.8091], ["O", 0.9138, 0.5049, 0.8869], ["Sc", 0.9615, 0.8773, 0.8834], ["Sc", 0.4151, 0.8203, 0.7411], ["O", 0.041, 0.7011, 0.6982], ["Sc", 0.8243, 0.883, 0.8288], ["O", 0.5372, 0.3822, 0.7963], ["O", 0.5031, 0.003, 0.6314], ["Sc", 0.6832, 0.274, 0.7105], ["O", 0.3452, 0.4876, 0.9012], ["O", 0.648, 0.3135, 0.9613], ["O", 0.9093, 0.2209, 0.8629], ["N", 0.6224, 0.8467, 0.7517], ["Sc", 0.4957, 0.6632, 0.7819], ["O", 0.5947, 0.8095, 0.9105], ["O", 0.326, 0.6581, 0.9587], ["Sc", 0.9811, 0.345, 0.656], ["O", 0.6018, 0.3919, 0.9071], ["N", 0.549, 0.5403, 0.9574], ["Sc", 0.8436, 0.9961, 0.656], ["O", 0.3541, 0.3759, 0.6818], ["O", 0.2639, 0.1513, 0.7941], ["N", 0.7147, 0.4253, 0.8409], ["Sc", 0.345, 0.4878, 0.9431], ["O", 0.3697, 0.8593, 0.6815], ["La", 0.7609, 0.0403, 0.8896], ["O", 0.0152, 0.0049, 0.633], ["O", 0.1605, 0.4873, 0.6746], ["Sc", 0.101, 0.1504, 0.7699], ["O", 0.9723, 0.4867, 0.6322], ["Sc", 0.6603, 0.0419, 0.7747], ["Sc", 0.1486, 0.0012, 0.8223], ["Sc", 0.3416, 0.9063, 0.7971], ["O", 0.7037, 0.7221, 0.8001], ["O", 0.6842, 0.8808, 0.8545], ["O", 0.1641, 0.3256, 0.6319], ["Sc", 0.4402, 0.1905, 0.7732], ["O", 0.3082, 0.1847, 0.9125], ["O", 0.6635, 0.8648, 0.9634], ["La", 0.0394, 0.6489, 0.8423], ["O", 0.5749, 0.5545, 0.8684], ["N", 0.5662, 0.1356, 0.7993], ["O", 0.35, 0.1759, 0.633], ["Sc", 0.6229, 0.5437, 0.8269], ["N", 0.3676, 0.7482, 0.7838], ["O", 0.6816, 0.8576, 0.6314], ["N", 0.2757, 0.6254, 0.7276], ["O", 0.0921, 0.3157, 0.7401], ["Sc", 0.1331, 0.1194, 0.937], ["O", 0.9239, 0.5178, 0.7547], ["Sc", 0.1833, 0.1716, 0.6549], ["Sc", 0.9563, 0.2233, 0.8219], ["Sc", 0.4811, 0.8378, 0.9419], ["O", 0.6186, 0.1672, 0.8748], ["O", 0.8093, 0.0452, 0.7997], ["O", 0.3692, 0.471, 0.764], ["Sc", 0.4176, 0.3652, 0.887], ["O", 0.8583, 0.1638, 0.633], ["La", 0.9729, 0.7526, 0.6557], ["O", 0.2076, 0.0295, 0.6817], ["La", 0.5709, 0.3994, 0.6602], ["O", 0.8828, 0.867, 0.6846], ["La", 0.4575, 0.6809, 0.8674], ["N", 0.1639, 0.0073, 0.9711], ["O", 0.1881, 0.8549, 0.6323], ["Sc", 0.5205, 0.8611, 0.6542], ["N", 0.1302, 0.3024, 0.7994], ["Sc", 0.9161, 0.203, 0.7202], ["O", 0.3717, 0.6815, 0.6335], ["O", 0.8462, 0.7245, 0.8518], ["La", 0.4927, 0.1528, 0.9266], ["Sc", 0.5175, 0.2091, 0.8386], ["O", 0.3883, 0.8999, 0.912], ["O", 0.6767, 0.9354, 0.6843], ["Sc", 0.3327, 0.3594, 0.8084], ["Sc", 0.352, 0.006, 0.6562], ["O", 0.8547, 0.2858, 0.6901], ["Sc", 0.7445, 0.8021, 0.9334], ["N", 0.9212, 0.9789, 0.9172], ["N", 0.3766, 0.984, 0.7529], ["Sc", 0.8157, 0.8601, 0.7691], ["O", 0.9902, 0.9599, 0.7925], ["N", 0.1069, 0.8207, 0.8848], ["O", 0.9331, 0.3961, 0.8194], ["N", 0.922, 0.6113, 0.9663], ["Sc", 0.0562, 0.0212, 0.7082], ["Sc", 0.3162, 0.493, 0.6526], ["Sc", 0.2874, 0.3783, 0.7257], ["O", 0.4768, 0.4927, 0.6308], ["O", 0.3891, 0.2959, 0.8471], ["O", 0.0237, 0.1531, 0.683], ["Sc", 0.2033, 0.6659, 0.693], ["La", 0.0576, 0.6797, 0.9241], ["O", 0.8233, 0.6799, 0.9156], ["Sc", 0.3082, 0.9008, 0.8741], ["O", 0.5406, 0.2705, 0.7373]]}, "definitions": "The barrier for holes is the channel's valence edge less the insulator's, and that for electrons is the insulator's conduction edge less the channel's. By our own rule, the glass's valence edge passes over one filled level for every 20 anions, which in oxides usually puts it 0.2 to 0.7 eV under the highest, and with nitrogen can put it further. Its conduction edge passes over up to as many empty levels that are spread over fewer than ten atoms.", "run_times": ["r²SCAN and HSE06 on the channel's crystal (4 atoms): 11 s on 16 vCPUs (Intel Xeon).", "melt, quench and vibrations of the glass with PET-MAD, 6 runs (104 atoms): 1,725 to 2,470 s each on 4 vCPUs (AMD EPYC).", "r²SCAN relaxation of the glass in the DFT code, 6 runs (104 atoms): 177 to 760 s each on 16 vCPUs (Intel Xeon).", "levels of the glass in the DFT code, once with HSE06 and twice with dielectric-dependent PBE0, 6 runs (104 atoms): 423 to 612 s each on 16 vCPUs (Intel Xeon).", "melt and quench of the insulator on the channel with PET-MAD, 10 runs (285 atoms): 744 to 4,733 s each on 16 vCPUs (AMD EPYC, Intel Xeon).", "r²SCAN relaxation of the stack in the DFT code, 10 runs (375 atoms): 665 to 1,162 s each on 16 vCPUs (Intel Xeon)."]}